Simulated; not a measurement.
{"formula": "RhPt12Sn3", "space_group": "P4/mmm", "property": "Mössbauer parameters", "of": {"nucleus": "119Sn"}, "method": {"name": "r²SCAN", "program": "dft", "known_error": "In our tests its isomer shifts missed 27 measured ones by 0.12 mm/s on average, and its splittings were typically a quarter off, and too large for tin(II)."}, "notes": ["The parameters are for atoms at rest. Velocities are for the γ ray of 23.87 keV. The splitting has the sign of eQVzz, for the excited level's tabulated quadrupole moment Q of −132 mb (Stone, IAEA, INDC(NDS)-0833, 2021). A site's number counts its element's sites in the structure's order.", "The hyperfine field rests on the calculated magnetic order, leaves out its orbital and dipolar parts, and isn't given as a value. At Sb in Pd₂MnSb it was 15% too large (Phys. Rev. C 13, OSTI 7362589).", "The isomer shift is against CaSnO₃ or SnO₂, from the density at the nucleus by a straight line that is fitted to the measured shifts of 27 sites. How well it ranks similar crystals hasn't been tested.", "Spin–orbit coupling is left out, which can move the gradients at and beside Pt and Sn. In our tests it moved some heavy elements' by next to nothing, and Bi's in Bi₂Se₃ by over half.", "The gradients are those of the magnetic state, whose order, uneven filling of the orbitals or slight distortion can give a site a gradient or an asymmetry that the structure's symmetry forbids.", "The remaining notes are on the crystal's structure and ground state.", "A non-collinear magnetic order, of which none was calculated, may be lower.", "The magnetic orders were compared without spin–orbit coupling, which is strong on Rh, and can change which is lowest.", "r²SCAN can give a metal moments that are too large, or that the real one lacks, and can choose the wrong order."], "structure": {"cell": {"a": 3.994, "c": 16.059}, "sites": [["Rh", "1a", 0, 0, 0], ["Pt", "1c", 0.5, 0.5, 0], ["Pt", "1d", 0.5, 0.5, 0.5], ["Pt", "2h", 0.5, 0.5, 0.248], ["Pt", "4i", 0, 0.5, 0.1203], ["Pt", "4i", 0, 0.5, 0.3735], ["Sn", "1b", 0, 0, 0.5], ["Sn", "2g", 0, 0, 0.2446]], "relaxed_in": "r²SCAN", "starting_structure": "a calculated one from the Alexandria database"}, "values": {"sites": {"Sn1": {"isomer_shift_mm_per_s": 1.39, "quadrupole_splitting_mm_per_s": -0.05, "Vzz_1e21_V_per_m2": 0.57, "asymmetry": 0, "Vzz_axis": "along c", "contact_hyperfine_field_T": null}, "Sn2": {"isomer_shift_mm_per_s": 1.34, "quadrupole_splitting_mm_per_s": 0.04, "Vzz_1e21_V_per_m2": -0.44, "asymmetry": 0, "Vzz_axis": "along c", "contact_hyperfine_field_T": null}}, "mean_isomer_shift_mm_per_s": 1.35}, "ground_state": {"method": "r²SCAN", "program": "dft", "energy_above_hull_meV_per_atom": 35, "magnetic_order": "ferromagnetic"}, "notes_on_the_results": {"notes": ["At Sn1 the calculation gives a contact hyperfine field of +2.5 T, counted as positive along the crystal's net spin moment.", "At Sn2 the calculation gives a contact hyperfine field of +19.5 T, counted as positive along the crystal's net spin moment.", "By Löwdin's projections, Sn1's valence shell holds 1.44 s and 2.57 p electrons, of which the p orbital along the axis of Vzz holds 0.86 electrons, and the two across it 0.86 each on average; Sn2's valence shell holds 1.42 s and 2.62 p electrons, of which the p orbital along the axis of Vzz holds 0.89 electrons, and the two across it 0.87 each on average. These counts move charge from anions to cations, so they compare only between sites with like neighbours, and to about 0.03 electron. In our tests an imbalance of under 0.2 electron followed the gradient poorly. In a few test crystals an s electron was worth about +3.6 mm/s of shift, and a p electron −0.4."]}, "run_times": {"this_property": ["r²SCAN single point with electric field gradients, 2 runs (16 atoms, spin-polarised): 49 s (324 k-points) and 71 s (726 k-points) on 16 vCPUs (Intel Xeon).", "r²SCAN single point (16 atoms, 972 k-points, spin-polarised): 1.8 min on 16 vCPUs (AMD EPYC).", "Together these used 61 vCPU-minutes."]}}